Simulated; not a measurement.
{"formula": "TiSnO4", "space_group": "Cm", "property": "point defect", "of": {"defect": "Cl on O's site", "site": ["O", "2a", 0.1153, 0, 0.7772]}, "method": {"name": "r²SCAN supercell at one k-point, searched from several starting structures in PBEsol, relaxed in VASP, given its energies by single points in our DFT code, corrected for its size, and set against HSE06's band edges", "program": "VASP 6.6.1 for the supercells' structures, with our DFT code for their energies, our DFT code for the band edges and the permittivity, and pydefect 0.10.1 for the correction", "known_error": "Twenty donors' levels were 0.15 eV from measured ones on average, but the seven deeper than 0.1 eV were 0.4 off and the worst 1.4; formation energies were 0.5 eV off for Schottky and Frenkel pairs, nearly all in halides, and a like calculation of neutral oxygen vacancies was 0.8 eV off. All those tests but the oxygen vacancies' had VASP's energies for the supercells, and not our DFT code's. The cells weren't relaxed again in our DFT code, which would usually change the energies only slightly."}, "notes": ["Only the nearest neighbours are listed, so longer bonds may be left out. In such a compound of Ti, HSE06's gap may be too wide as well as too narrow, and the levels' depths err with it. The edges' error also passes into the formation energies of charged states, and of those with a shallow or localised carrier.", "The remaining notes are on the crystal's structure and ground state.", "The gap in r²SCAN is typically 20 to 30% too narrow, by our tests."], "caution": "Some of these results are doubtful; see the notes after them.", "values": {"host_band_gap_eV": 3.67, "stable_charges": [1], "further_charges_may_be_stable": true, "transition_levels": [], "formation_energy_with_fermi_level_at_valence_band_top_eV": {"+1": -1.19}, "formation_energy_with_fermi_level_in_mid_gap_eV": 0.65, "growth_for_these_energies": {"favours_the_defect": "most", "chemical_potentials_from_elements_at_0_K_eV": {"Cl": -1.2, "O": -2.29}, "in_equilibrium_with": ["the phases into which the crystal would decompose, in its place", "solid SnO₂ from the Materials Project", "solid SnCl₂ from the Materials Project"]}}, "structure": {"cell": {"a": 9.078, "b": 6.603, "c": 7.346, "beta": 112.33}, "sites": [["Ti", "2a", 0, 0, 0], ["Ti", "2a", 0.02, 0, 0.5073], ["Ti", "2a", 0.3414, 0, 0.8175], ["Sn", "2a", 0.343, 0, 0.317], ["Sn", "2a", 0.6761, 0, 0.1499], ["Sn", "2a", 0.6811, 0, 0.6532], ["O", "2a", 0.1153, 0, 0.7772], ["O", "2a", 0.2446, 0, 0.5303], ["O", "2a", 0.4383, 0, 0.1052], ["O", "2a", 0.5667, 0, 0.8463], ["O", "2a", 0.7909, 0, 0.4534], ["O", "2a", 0.9136, 0, 0.1893], ["O", "4b", 0.0144, 0.297, 0.4802], ["O", "4b", 0.1692, 0.1922, 0.1442], ["O", "4b", 0.351, 0.3019, 0.829]], "relaxed_in": "r²SCAN", "starting_structure": "a calculated one from the Materials Project"}, "ground_state": {"method": "r²SCAN", "program": "our DFT code", "energy_above_hull_meV_per_atom": 34, "magnetic_order": "none"}, "notes_on_the_results": {"notes": ["Charges from +1 to −1 were calculated, in a supercell of 90 atoms whose images lie 9.9 Å apart. There, at one mean-value k-point, away from Γ, VASP relaxed twelve defect structures with PBEsol, and then, with r²SCAN, the best at each charge that the defect held. A relaxation stops, often at its first step in the second functional, once it is predicted to gain under 4 meV more in the first or 8 meV in the second, and that gain is counted. One that runs out of steps may have up to 50 meV left. The size correction (after Kumagai and Oba) uses a static permittivity of 19 to 59 by axis. Of three sites it is on the one that is lowest at a charge of +1, by 0.71 and 0.88 eV in PBEsol. Its other charges were started only there, and on another site its levels may differ. Of the nine sites that O has, only three were calculated.", "Aligned by the mean electrostatic potential, HSE06's valence-band top lies 0.76 eV below r²SCAN's, and its conduction-band bottom 0.50 eV above r²SCAN's, whose gap is 2.41 eV with the supercell's settings. These values leave out spin–orbit coupling, which hardly changes the ground state's gap. Unless it is said below, a deep level stays put while those edges move, so its depth changes by that edge's shift.", "The formation energies and levels are from single points in our DFT code with r²SCAN, at the same k-point, on the structures that VASP relaxed: the perfect cell's and the defect's at a charge of +1, and also as the trapped electron distorts it. The elements' energies are our DFT code's too, as the chemical potentials are. The structures, the spins, the orbitals that decide which states count and the relaxation that follows a capture are VASP's. So are r²SCAN's own gap and band edges above, and the energy by which the perfect crystal traps a carrier, which therefore compares only roughly with the energies here.", "It isn't known whether the defect can turn negative.", "At a charge of +1, it has 3 Ti at 2.36 Å and 4 O at 2.67 to 2.87 Å, where O had 3 Ti at 1.84 to 2.25 Å and 4 O at 2.51 to 2.88 Å. At a charge of 0 the defect has the localised electron. 81% of its orbital is on one Ti. The Ti's 5 bonds to O, of 1.83 to 1.99 Å, lengthen by between 0.03 and 0.12 Å, and its bond to Cl, of 2.35 Å, shortens by 0.02 Å.", "These energies put the crystal 34 meV per atom above its competing phases of other formulas, so it is taken as level with them, which narrows the chemical potentials' range or fixes them.", "The following capture's numbers are only for information, and aren't settled, since the energy of one of its two charges isn't. At a charge of 0 the defect can capture a hole from the valence-band top, which frees 3.31 eV. The atoms then move, by 1.4 amu^½ Å in mass-weighted distance, and give 0.70 eV to phonons, so the emission peaks at 2.60 eV. Of that relaxation, 0.29 eV is the correction for the cell's size, mostly for the ions' polarisation beyond it. The motion and its forces are only those within the cell. By the forces that set off that motion, the phonons' mean energy is 77 meV, and so the Huang–Rhys factor is 9.1. That makes the band 0.55 eV wide at half its height in the cold, and 0.58 eV at 300 K. The two states' parabolas cross 2.4 eV up, which is the classical barrier to capture without light. Any error in HSE06's gap passes into these energies.", "At a charge of −1 the extra electrons spread widely from each of the search's usual starting structures that settled in PBEsol, whose conduction band lies too low. So four distorted starting structures were relaxed again at a k-point where that band lies 0.23 eV higher. None gave a settled structure with those electrons localised in the gap. A DX centre isn't ruled out.", "An electron traps itself beside it by 0.39 eV, and in the perfect crystal by 0.29 eV, both by VASP, so the defect hardly binds it, and the energy and levels at a charge of 0 aren't counted.", "These numbers aren't settled, and are only for information. With the Fermi level at the valence-band top, the formation energy came out at 2.12 eV at a charge of 0. A localised carrier's energy is from an orbital of the distorted cell without it, and moves with its band edge from r²SCAN to HSE06. Counted from the valence-band top, the runs put the level (+1/0) at 3.31 eV.", "Cl₂ and O₂ are taken as no richer than at 1000 K and 1 bar, and all else is at 0 K. With the Fermi level less than 1.19 eV above the valence-band top its energy is below zero, so it would form until it had pushed the Fermi level back.", "The remaining notes are on the crystal's structure and ground state.", "Another structure of this formula, one from the Materials Project in space group Cmmm, lies 9 meV per atom below the crystal."]}, "run_times": {"this_property": ["Our DFT code, r²SCAN single point (18 atoms, 48 k-points): 13 s on 4 vCPUs (AMD EPYC).", "Our DFT code, HSE06 single point (18 atoms, 48 k-points): 56 s on 16 vCPUs (AMD EPYC).", "Our DFT code, r²SCAN single point with band energies (18 atoms, 100 k-points, bands at 4 k-points): 22 s on 4 vCPUs (AMD EPYC).", "Our DFT code, r²SCAN DFPT Γ-point phonons, permittivity and Born charges with their ground state (18 atoms, 75 k-points, further k-points of its own for the field's response): 65 s on 16 vCPUs (AMD EPYC).", "pydefect, finite-size charge corrections, 19 runs: 2 to 4 s each on 4 vCPUs (AMD EPYC), summing to 54 s.", "Our DFT code, r²SCAN single point, 3 runs (90 atoms, 1 k-point): from 22 s to 94 s (charged cell) on 4 vCPUs (Intel Xeon), summing to 3.5 min.", "Our DFT code, r²SCAN single point with band energies (18 atoms, 100 k-points, bands at 15 k-points): 51 s on 4 vCPUs (Intel Xeon).", "Its runs, timed or not, include those on the perfect crystal, and any on an element, but not those behind its hull of competing phases."]}}